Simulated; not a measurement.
{"formula": "Ag(C6H6N4)(PF6)", "space_group": "P-1", "property": "band gap", "method": {"name": "HSE06, without phonons or spin–orbit coupling, but for the values that name the coupling", "program": "dft", "known_error": "In our tests on ten ionic halides to which it gave 4 to 6 eV, HSE06 was 1.1 to 2.6 eV narrower than the measured band gap."}, "notes": ["HSE06's band edges were sought on its k-mesh, at points where the ground state's bands lie at or near their edges, and where its own levels pointed to a narrower gap. So a place that symmetry doesn't fix is usually taken from those bands, and is only rough.", "Coordinates of k are in the reciprocal axes of the conventional cell."], "values": {"band_gap_eV": 4.59, "gap_type": "indirect", "valence_top_at": "zone-boundary point k = (−0.5, 0.5, 0.5)", "conduction_bottom_at": "zone-boundary point k = (0.5, 0, 0)", "least_direct_gap_eV": 4.79, "least_direct_gap_at": "near k = (0.43, −0.2, 0.1)", "band_gap_with_spin_orbit_eV": 4.58}, "structure": {"cell": {"a": 5.155, "b": 6.819, "c": 9.073, "alpha": 108.75, "beta": 105.8, "gamma": 111.23}, "sites": [["Ag", "1a", 0, 0, 0], ["C", "2i", 0.2451, 0.6408, 0.9475], ["C", "2i", 0.3592, 0.2087, 0.8004], ["C", "2i", 0.4747, 0.5992, 0.0337], ["P", "1h", 0.5, 0.5, 0.5], ["N", "2i", 0.2692, 0.8414, 0.053], ["N", "2i", 0.4901, 0.0703, 0.7943], ["H", "2i", 0.0658, 0.5367, 0.8156], ["H", "2i", 0.1647, 0.1649, 0.6884], ["H", "2i", 0.4228, 0.913, 0.6944], ["F", "2i", 0.1386, 0.3076, 0.4208], ["F", "2i", 0.4042, 0.6894, 0.4661], ["F", "2i", 0.4873, 0.3979, 0.3093]], "relaxed_in": "r²SCAN+rVV10", "starting_structure": "a measured one from the Crystallography Open Database"}, "ground_state": {"method": "r²SCAN+rVV10", "program": "dft", "energy_above_hull_meV_per_atom": 193, "band_gap_eV": 3.67, "magnetic_order": "none"}, "notes_on_the_results": {"notes": ["The gap with spin–orbit coupling is HSE06's, less the 0.01 eV that the coupling takes from the gap in r²SCAN on this structure.", "The remaining notes are on the crystal's structure and ground state.", "Its volume ends 7% smaller than in the measured structure from which it began. The calculation leaves out thermal and zero-point expansion.", "The crystal's relaxation began in space group P-1 with 48 atoms in the primitive cell, and ended within 0.03 Å of a smaller cell in that group."]}, "run_times": {"this_property": ["HSE06 single point with band energies (24 atoms, 24 k-points, bands at 5 k-points): 23 s on 16 vCPUs (AMD EPYC).", "r²SCAN single point (24 atoms, 48 k-points): 14 s on 4 vCPUs (AMD EPYC).", "r²SCAN single point (24 atoms, 160 k-points): 13 s on 16 vCPUs (AMD EPYC).", "r²SCAN single point with band energies, 3 runs (24 atoms, 48 k-points): from 7 s (bands at 15 k-points) to 14 s (bands at 155 k-points) on 16 vCPUs (AMD EPYC), summing to 30 s.", "r²SCAN+SOC single point with band energies (24 atoms, 48 k-points, with a search for the band edges over many further k-points): 16 s on 16 vCPUs (AMD EPYC).", "Together these used 23 vCPU-minutes.", "Of these, the runs added for a study of the band edges with spin–orbit coupling (methods run: r²SCAN, r²SCAN+SOC) used 17 vCPU-minutes.", "A calculation may also rest on runs that weren't added for it."]}}